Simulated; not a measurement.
{"formula": "Mg8RhIr2", "space_group": "Immm", "property": "orbital make-up of the electronic states", "method": {"name": "r²SCAN, with Löwdin's projections of the states", "program": "our DFT code", "known_error": "In our tests on 61 crystals, our DFT code and VASP agreed within 0.05 eV on a centre and 1 point on a share nine times in ten, but another choice of orbitals often changes a share by 10 to 60% of itself, and typically moves a centre by 0.1 eV, or by 0.3 for an early metal's d and 0.7 for a metal's p."}, "notes": ["Our DFT code projects the states on free atoms' orbitals, made orthogonal by Löwdin's method, and our own script averages over energy, so counts and shares are approximate.", "A shell's centre is the mean energy of the middle 80% of its filled states, over all its element's atoms, and its marks are the means around their 10% and 90% points. Its count includes its share of the bonds, so a formally empty shell has one too.", "Energies are from the Fermi level, and states are counted down to −12 eV. A shell may have gaps between its marks, so its centre is a mean and needn't be a level. Weight in a distant band can pull a mark far out, and the centre too.", "Densities of states are of both spins, and are converged to about 5%, except beside narrow peaks and in dips. Those at the Fermi level are averaged over about 0.1 eV, so beside a steep edge they take in its tail.", "These states are calculated without spin–orbit coupling, which would split Ir 5d."], "caution": "Some of these results are doubtful; see the notes after them.", "values": {"filled_shells": {"Rh 4d": {"electrons_per_atom": 9.0, "centre_eV": -2.04, "lower_mark_eV": -3.2, "upper_mark_eV": -1.3}, "Ir 5d": {"electrons_per_atom": 8.9, "centre_eV": -2.25, "lower_mark_eV": -3.4, "upper_mark_eV": -1.3}}, "states_at_the_fermi_level_per_eV_per_atom": 0.38, "mean_states_per_eV_per_atom_in_ranges_from_the_fermi_level": {"−1.5 to 0 eV": 0.41, "−0.3 to 0 eV": 0.36, "0 to 0.3 eV": 0.42, "0 to 1.5 eV": 0.36}, "shares_at_the_fermi_level_percent": {"Ir 5d": 20, "Rh 4d": 10, "the rest": 70}, "states_at_the_fermi_level_per_eV_per_atom_of_its_element": {"Rh 4d": 0.42, "Ir 5d": 0.42}}, "structure": {"cell": {"a": 4.354, "b": 7.193, "c": 12.293}, "sites": [["Mg", "4g", 0, 0.3116, 0], ["Mg", "4i", 0, 0, 0.1452], ["Mg", "8l", 0, 0.2169, 0.3434], ["Rh", "2b", 0, 0.5, 0.5], ["Ir", "4j", 0.5, 0, 0.3042]], "relaxed_in": "r²SCAN", "starting_structure": "a calculated one from the Alexandria database"}, "ground_state": {"method": "r²SCAN", "program": "our DFT code", "energy_above_hull_meV_per_atom": 40, "magnetic_order": "none"}, "notes_on_the_results": {"notes": ["Within 1.5 eV of the Fermi level the density of states, per eV and atom and averaged over about 0.1 eV, is highest (0.79) at the lower end of that range. Within 1.5 eV of the Fermi level it is lowest (0.29) at −0.65 eV.", "The rest of the states lies in shells that aren't named, such as most elements' outer s, or in no orbital, as between the atoms. At the Fermi level it is so large that the named shells are a poor description. Most metals' empty p shells aren't projected on, so their neighbours' counts and shares take in part of that weight."]}, "run_times": {"this_property": ["Our DFT code, r²SCAN single point with density of states (11 atoms, 9×9×9 k-mesh, 16×16×16 k-mesh for the density of states): 50 s on 16 vCPUs (AMD EPYC)."]}}